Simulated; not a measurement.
{"formula": "Pd9ZnAl2", "space_group": "P4/mmm", "property": "orbital make-up of the electronic states", "method": {"name": "r²SCAN, with Löwdin's projections of the states", "program": "our DFT code", "known_error": "In our tests on 61 crystals, our DFT code and VASP agreed within 0.05 eV on a centre and 1 point on a share nine times in ten, but another choice of orbitals often changes a share by 10 to 60% of itself, and typically moves a centre by 0.1 eV, or by 0.3 for an early metal's d and 0.7 for a metal's p."}, "notes": ["Our DFT code projects the states on free atoms' orbitals, made orthogonal by Löwdin's method, and our own script averages over energy, so counts and shares are approximate.", "A shell's centre is the mean energy of the middle 80% of its filled states, over all its element's atoms, and its marks are the means around their 10% and 90% points. Its count includes its share of the bonds, so a formally empty shell has one too.", "In our tests against measurement (in arXiv:1505.05245 and arXiv:2007.11150), r²SCAN put the d states of Zn and Cd 1.6 to 3.2 eV too high.", "Energies are from the Fermi level, and states are counted down to −12 eV, or −17 for Zn 3d and Al 3p. A shell may have gaps between its marks, so its centre is a mean and needn't be a level. Weight in a distant band can pull a mark far out, and the centre too.", "Densities of states are of both spins, and are converged to about 5%, except beside narrow peaks and in dips. Those at the Fermi level are averaged over about 0.1 eV, so beside a steep edge they take in its tail.", "The rest of the states lies in shells that aren't named, such as most elements' outer s, or in no orbital, as between the atoms. Most metals' empty p shells aren't projected on, so their neighbours' counts and shares take in part of that weight."], "values": {"filled_shells": {"Pd 4d": {"electrons_per_atom": 9.3, "centre_eV": -2.77, "lower_mark_eV": -4.8, "upper_mark_eV": -0.8}, "Zn 3d": {"electrons_per_atom": 10.0, "centre_eV": -6.94, "lower_mark_eV": -7.1, "upper_mark_eV": -6.3}, "Al 3p": {"electrons_per_atom": 1.9, "centre_eV": -3.9, "lower_mark_eV": -5.9, "upper_mark_eV": -1.2}}, "states_at_the_fermi_level_per_eV_per_atom": 0.82, "mean_states_per_eV_per_atom_in_ranges_from_the_fermi_level": {"−1.5 to 0 eV": 1.19, "−0.3 to 0 eV": 1.06, "0 to 0.3 eV": 0.6, "0 to 1.5 eV": 0.27}, "shares_at_the_fermi_level_percent": {"Pd 4d": 80, "Al 3p": 3, "the rest": 17}, "states_at_the_fermi_level_per_eV_per_atom_of_its_element": {"Pd 4d": 0.87, "Zn 3d": 0.015, "Al 3p": 0.13}}, "structure": {"cell": {"a": 3.873, "c": 11.616}, "sites": [["Pd", "1a", 0, 0, 0], ["Pd", "2e", 0, 0.5, 0.5], ["Pd", "2g", 0, 0, 0.3347], ["Pd", "4i", 0, 0.5, 0.1687], ["Zn", "1c", 0.5, 0.5, 0], ["Al", "2h", 0.5, 0.5, 0.3315]], "relaxed_in": "r²SCAN", "starting_structure": "a calculated one from the Alexandria database"}, "ground_state": {"method": "r²SCAN", "program": "our DFT code", "energy_above_hull_meV_per_atom": 55, "magnetic_order": "none"}, "notes_on_the_results": {"notes": ["Within 1.5 eV of the Fermi level the density of states, per eV and atom and averaged over about 0.1 eV, is highest (2.25) at the lower end of that range. Within 1.5 eV of the Fermi level it is lowest (0.15) at +1.45 eV."]}, "run_times": {"this_property": ["Our DFT code, r²SCAN single point with density of states (12 atoms, 243 k-points, 1,734-point k-mesh for the density of states): 11 s on 16 vCPUs (AMD EPYC)."]}}